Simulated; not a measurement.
{"formula": "Ba2Pt3AuGa4", "space_group": "P-4m2", "property": "relaxed structure and formation energy", "method": {"name": "r²SCAN", "program": "our DFT code", "known_error": "On alloys and other crystals with few anions or none in our tests, it missed measured formation enthalpies by 0.05 eV per atom and volumes by 1.5% on average. Its competing phases and elements may have used any of our builds. Put on one zero, their energies agreed within 0.13 meV per atom in nine of ten, but about one magnetic run in fifty ended in another state."}, "notes": ["A learned potential took the relaxation's first steps, and DFT finished it. No distortion of lower symmetry was looked for, except any that an order of spins or orbitals brings, so the crystal may be unstable against one.", "The values with spin–orbit coupling rest on a further run, with no atom moved. All the others leave it out. In our tests on six compounds, our DFT code and VASP differed by 0.01 eV per atom on average in the coupling's effect on the formation energy.", "The hull is built from a list of measured and predicted phases of these elements, in the same method. Most of those were relaxed by a learned potential and then loosely by DFT, which in a few left the potential's cell as it was.", "In our tests the cohesive energies of 22 transition metals missed by 0.4 eV per atom on average, and a compound carries its elements' errors in proportion.", "The states at the Fermi level are averaged over about 0.1 eV.", "A label such as Pt1 counts that element's sites, in the structure's order.", "The formation energy is relative to bcc Ba, fcc Pt, fcc Au and α-Ga.", "Our list of phases has no other structure of this formula, so none was compared."], "values": {"formation_energy_eV_per_atom": -0.806, "energy_above_hull_meV_per_atom": 42, "cohesive_energy_eV_per_atom": 4.4, "band_gap_eV": 0.0, "states_at_fermi_level_per_eV_per_atom": 0.53, "unenhanced_sommerfeld_coefficient_mJ_per_K2_per_mol_of_atoms": 1.25, "density_g_per_cm3": 10.34, "volume_Å3_per_atom": 21.46, "magnetic_order": "none", "formation_energy_with_spin_orbit_eV_per_atom": -0.788, "band_gap_with_spin_orbit_eV": 0.0, "states_at_fermi_level_with_spin_orbit_per_eV_per_atom": 0.53, "dimensions_of_bonding": 3, "is_polar": false, "nearest_neighbours_Å": {"Pt–Ga": 2.6, "Au–Ga": 2.61, "Ba–Pt": 3.43}, "neighbours": {"Ba": "6 Pt (2 at 3.43 and 4 at 3.50 Å), 2 Au at 3.43 Å and 8 Ga (4 at 3.44 and 4 at 3.48 Å)", "Pt1": "4 Ga at 2.61 Å, 4 Au at 3.23 Å and 4 Ba at 3.43 Å", "Pt2": "5 Ga (4 at 2.60 and 1 at 2.62 Å) and 4 Ba at 3.50 Å", "Au": "4 Ga at 2.61 Å, 4 Pt at 3.23 Å and 4 Ba at 3.43 Å", "Ga1 and Ga2": "4 Pt at 2.60 Å, 4 Ga at 3.23 Å and 4 Ba at 3.44 Å", "Ga3": "3 Pt (2 at 2.61 and 1 at 2.62 Å), 2 Au at 2.61 Å and 4 Ba at 3.48 Å"}, "lowest_mixture_of_other_formulas": [{"formula": "BaPt2Ga2", "space_group": "P2_1/c", "share_of_atoms": 0.5, "formation_energy_eV_per_atom": -0.92, "structure_is_from": "the Materials Project"}, {"formula": "BaPt2Ga4", "space_group": "Pnma", "share_of_atoms": 0.35, "formation_energy_eV_per_atom": -0.76, "structure_is_by_analogy": true}, {"formula": "BaAu2", "space_group": "P6/mmm", "share_of_atoms": 0.15, "formation_energy_eV_per_atom": -0.816, "structure_is_from": "the Materials Project"}], "energy_above_that_mixture_meV_per_atom": 42}, "structure": {"cell": {"a": 4.572, "c": 10.266}, "sites": [["Ba", "2g", 0, 0.5, 0.249], ["Pt", "1a", 0, 0, 0], ["Pt", "2g", 0, 0.5, 0.6214], ["Au", "1b", 0.5, 0.5, 0], ["Ga", "1c", 0.5, 0.5, 0.5], ["Ga", "1d", 0, 0, 0.5], ["Ga", "2g", 0, 0.5, 0.8769]], "relaxed_in": "r²SCAN", "before_relaxation": {"source": "a calculated one from the Alexandria database", "space_group": "P-4m2", "cell": {"a": 4.626, "c": 10.325}, "sites": [["Ba", "2g", 0, 0.5, 0.2487], ["Pt", "1a", 0, 0, 0], ["Pt", "2g", 0, 0.5, 0.6208], ["Au", "1b", 0.5, 0.5, 0], ["Ga", "1c", 0.5, 0.5, 0.5], ["Ga", "1d", 0, 0, 0.5], ["Ga", "2g", 0, 0.5, 0.8766]]}}, "notes_on_the_results": {"notes": ["No lower state came from starting with parallel spins."]}, "run_times": {"relaxation_and_ground_state": ["The learned potential PET-MAD, first guess at the structure, which DFT may not use (10 atoms): 9 s on 4 vCPUs (AMD EPYC).", "Our DFT code, r²SCAN single point, 5 runs (10 atoms): from 17 s (144 k-points, light settings) to 43 s (432 k-points) on 4 vCPUs (AMD EPYC), summing to 2.4 min.", "Our DFT code, r²SCAN relaxation, 2 runs (10 atoms, 5 steps): 16 s (192 k-points) and 21 s (432 k-points) on 16 vCPUs (AMD EPYC).", "Our DFT code, r²SCAN single point with band energies (10 atoms, 196 k-points, bands at 121 k-points): 21 s on 16 vCPUs (AMD EPYC).", "Our DFT code, r²SCAN single point with density of states (10 atoms, 147 k-points, 1,176-point k-mesh for the density of states): 20 s on 16 vCPUs (AMD EPYC).", "Our DFT code, r²SCAN+SOC single point with density of states (10 atoms, 147 k-points, 1,176-point k-mesh for the density of states): 58 s on 16 vCPUs (AMD EPYC).", "Together these used 46 vCPU-minutes."]}}